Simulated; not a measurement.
{"formula": "YScO2Se", "space_group": "P2_1/m", "property": "Seebeck coefficient against doping and temperature", "of": {"carriers": "electrons"}, "method": {"name": "Boltzmann equation at a constant relaxation time, on HSE06's bands with spin–orbit coupling, as our own script fitted them to its levels and r²SCAN's", "program": "The DFT code and BoltzTraP2 26.3.1", "known_error": "In our only tests with gaps over 1 eV in r²SCAN, on three oxides and TiCoSb, whose gaps reach 2.2 eV, it fell short of all 14 measured coefficients, typically by a third."}, "notes": ["BoltzTraP2 interpolated the bands from 493 k-points that symmetry leaves distinct, and misses further points near the edges by about 2 meV.", "Each mass is that of one parabolic band with as many electrons and the same conductivity or Seebeck coefficient.", "The values without an axis are for grains of all orientations side by side. In so low a symmetry the axes are the conductivity's principal ones, which are found anew at each doping and temperature.", "While one sign of carrier conducts, the coefficient depends on how the relaxation time changes with energy, and not on its length. The second set of values has scattering in proportion to the density of states, which in doped crystals missed measurements by more, nearly always falling short, and sometimes had the wrong sign.", "The highest power factor is sought among the dopings of 10¹⁷ to 10²¹ per cm³ that give the coefficient the carriers' own sign, and leave the Fermi level within 0.5 eV of the gap.", "Doping only moves the Fermi level in the static crystal's bands, which is crude at 10²¹ per cm³. Phonon drag and polarons are left out, and whether the crystal can be so doped or so heated isn't calculated.", "The remaining notes are on the crystal's structure and ground state.", "The gap in r²SCAN is typically 20 to 30% too narrow, by our tests."], "values": {"net_doping_per_cm3": [1e+18, 1e+19, 1e+20, 1e+21], "seebeck_coefficient_microvolt_per_K": {"300 K": [-511, -314, -136, -36], "600 K": [-602, -405, -215, -74], "900 K": [-659, -461, -268, -110]}, "seebeck_coefficient_with_scattering_by_density_of_states_microvolt_per_K": {"300 K": [-462, -267, -97, -12], "600 K": [-550, -352, -165, -30], "900 K": [-600, -402, -210, -51]}, "seebeck_coefficient_by_axis_microvolt_per_K": {"best conducting": {"300 K": [-512, -316, -136, -37], "600 K": [-603, -405, -215, -77], "900 K": [-661, -463, -270, -113]}, "second": {"300 K": [-508, -312, -137, -36], "600 K": [-603, -405, -216, -75], "900 K": [-661, -463, -270, -113]}, "third": {"300 K": [-511, -314, -135, -32], "600 K": [-601, -403, -213, -67], "900 K": [-654, -457, -263, -99]}}, "conductivity_over_relaxation_time_1e18_per_ohm_m_s": {"300 K": [0.039, 0.39, 3.9, 33], "600 K": [0.038, 0.37, 3.7, 32], "900 K": [0.035, 0.35, 3.5, 31]}, "conductivity_over_relaxation_time_by_axis_1e18_per_ohm_m_s": {"best conducting": {"300 K": [0.053, 0.53, 5.3, 45], "600 K": [0.051, 0.51, 5.0, 44], "900 K": [0.049, 0.49, 4.8, 43]}, "second": {"300 K": [0.033, 0.33, 3.2, 28], "600 K": [0.031, 0.31, 3.1, 27], "900 K": [0.03, 0.3, 2.9, 26]}, "third": {"300 K": [0.032, 0.32, 3.1, 25], "600 K": [0.03, 0.3, 2.9, 24], "900 K": [0.028, 0.28, 2.7, 23]}}, "fermi_level_above_the_conduction_band_bottom_eV": {"300 K": [-0.09, -0.03, 0.06, 0.28], "600 K": [-0.23, -0.11, 0.02, 0.27], "900 K": [-0.4, -0.22, -0.03, 0.25]}, "conductivity_mass_in_electron_masses": {"300 K": [0.72, 0.72, 0.73, 0.86], "600 K": [0.75, 0.75, 0.77, 0.89], "900 K": [0.8, 0.8, 0.81, 0.92]}, "seebeck_mass_in_electron_masses": {"300 K": [1.1, 1.1, 1.1, 1.2], "600 K": [1.2, 1.2, 1.2, 1.3], "900 K": [1.2, 1.2, 1.2, 1.3]}, "highest_power_factor_over_relaxation_time_1e10_W_per_m_K2_s": {"300 K": 7.1, "600 K": 20, "900 K": 37}, "doping_at_that_power_factor_per_cm3": {"300 K": 1e+20, "600 K": 3e+20, "900 K": 9e+20}, "seebeck_coefficient_at_that_power_factor_microvolt_per_K": {"300 K": -136, "600 K": -135, "900 K": -117}, "gap_of_these_bands_eV": 3.21}, "structure": {"cell": {"a": 6.378, "b": 3.935, "c": 7.322, "beta": 110.66}, "sites": [["Y", "2e", 0.1879, 0.25, 0.4343], ["Sc", "2e", 0.1562, 0.25, 0.9269], ["O", "2e", 0.9691, 0.25, 0.1038], ["O", "2e", 0.9861, 0.25, 0.6333], ["Se", "2e", 0.5328, 0.25, 0.2551]], "relaxed_in": "r²SCAN", "starting_structure": "a calculated one from the Alexandria database"}, "ground_state": {"method": "r²SCAN", "program": "dft", "energy_above_hull_meV_per_atom": 5, "magnetic_order": "none"}, "notes_on_the_results": {"notes": ["The bands are r²SCAN's, corrected by a fit to HSE06's own levels at 42 k-points. Near the edges the fit misses a point that is left out of it by about 7 meV, on average.", "The bands have a gap of 3.21 eV, against a gap of 2.67 eV in r²SCAN with spin–orbit coupling.", "Within 0.3 eV of their bottom, the conduction bands have minima at a point near k = (0.5, 0.45, −0.5) (2 valleys). Here k is in the reciprocal axes of the conventional cell. Valleys with a barrier of under 15 meV between them count as one."]}, "run_times": {"this_property": ["r²SCAN+SOC single point with band energies, 8 runs (10 atoms, 54 k-points): from 10 s (bands at 12 k-points) to 25 s (bands at 127 k-points) on 16 vCPUs (AMD EPYC), summing to 2.2 min.", "Gaussian-process model of a hybrid's correction to the bands, 3 runs: 2 s each on 4 vCPUs, summing to 6 s.", "HSE06+SOC single point with band energies, 2 runs (10 atoms, 30 k-points, light settings): 71 s (bands at 12 k-points) and 86 s (bands at 18 k-points) on 16 vCPUs (AMD EPYC).", "BoltzTraP2, band interpolation and Boltzmann transport (10 atoms, 10 bands, 493 irreducible k-points): 8 s on 4 vCPUs (AMD EPYC).", "BoltzTraP2, band interpolation and search for valleys (10 atoms, 10 bands, 493 irreducible k-points): 4 s on 4 vCPUs (AMD EPYC).", "Together these used 79 vCPU-minutes."]}}